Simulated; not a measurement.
{"formula": "CrH2", "space_group": "I4/mmm", "property": "surface energy and work function", "of": {"face": "(1 1 0)", "termination": "half a plane of H, with Cr at 1.10 Å beneath it as cut"}, "method": {"name": "r²SCAN on a slab", "program": "dft", "known_error": "In our r²SCAN tests on four faces of Fe and Ni, work functions were 0.25 to 1.0 eV too low, and Fe's mean surface energy matched measurement; other magnets' are untested."}, "notes": ["The slab was started in the crystal's magnetic order, and no other was tried at the face.", "The surface stress is rough: in our test on one face of a metal, it went from 0.8 to 1.9 N/m with the mesh and the thickness.", "The moments are sizes, for each element's outermost atoms, however deep those lie. Each is within a sphere whose radius is about 0.4 of its atom's shortest bond, so a change in that bond at the face changes the value by that alone.", "The cut leaves half of one plane on each side, and a face that ends in a whole plane can have very different values.", "The cut breaks 43.8 Cr–H (1.87 Å) and 21.9 Cr–Cr (3.03 Å) bonds per nm², for the two new faces together.", "The slab is bare and stoichiometric. A learned potential (PET-OMat) chose its cut and starting positions, from which r²SCAN relaxed it. A reconstruction may have been missed, and no other thickness was tried.", "The remaining notes are on the crystal's structure and ground state.", "r²SCAN can give a metal moments that are too large, or that the real one lacks, and can choose the wrong order."], "caution": "The crystal's structure or ground state is in some doubt; see the notes after the results.", "structure": {"cell": {"a": 3.12, "c": 4.142}, "sites": [["Cr", "2a", 0, 0, 0], ["H", "4d", 0, 0.5, 0.25]], "relaxed_in": "r²SCAN", "starting_structure": "a calculated one from the Materials Project", "slab": {"atoms": 30, "thickness_A": 11.0, "surface_cell": {"a": 4.14, "b": 4.41, "gamma": 90.0}}}, "values": {"surface_energy_J_per_m2": 1.09, "work_function_eV": 5.07, "tensile_surface_stress_averaged_over_directions_N_per_m": 1.6, "outer_atoms_move_out_from_slab_middle_A": {"H": -0.13}, "moment_within_spheres_of_topmost_atoms_μB": {"Cr": 2.52}, "their_moment_within_spheres_in_the_crystal_μB": {"Cr": 2.45}}, "ground_state": {"method": "r²SCAN", "program": "dft", "energy_above_hull_meV_per_atom": 0, "magnetic_order": "antiferromagnetic"}, "notes_on_the_results": {"notes": ["Another cut of this face gives 1.81 J/m², as the mean of its two sides.", "The remaining notes are on the crystal's structure and ground state.", "The crystal's relaxation began in space group Fm-3m with 3 atoms in the primitive cell, and didn't keep that symmetry.", "Against the structure on which the magnetic orders were first compared, the lowest one's relaxation strains the crystal by up to 4.6%."]}, "run_times": {"this_property": ["The learned potential PET-OMat, first guess at the structure, which DFT may not use (6 atoms): 6 s on 4 vCPUs (AMD EPYC).", "The learned potential PET-OMat, screening and relaxations of candidate slabs, 3 runs (at most 96 atoms): from 33 s (1 face) to 1.9 min (12 faces) on 16 vCPUs, summing to 3.1 min.", "r²SCAN relaxation in a fixed cell, 5 runs (spin-polarised, cell with vacuum): from 20 s (30 atoms, 81 k-points, 5 steps) to 49 s (24 atoms, 108 k-points, 5 steps) on 16 vCPUs (Intel Xeon), summing to 2.9 min.", "r²SCAN single point, 9 runs (spin-polarised): from 6 s (12 atoms, 2,646 k-points) to 51 s (48 atoms, 126 k-points, cell with vacuum) on 16 vCPUs, summing to 3.8 min.", "Together these used 2.6 vCPU-hours.", "These runs were for 5 cuts of its faces together."]}}